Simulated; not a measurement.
{"material": "amorphous Al₆₁Si₂₆Ta₁₃ oxide", "nominal_atomic_percent": {"Al": 22.1, "O": 63.77, "Si": 9.42, "Ta": 4.71}, "how_its_cells_were_made": "The learned potential PET-MAD-S 1.6 cooled 6 melts of about 99 atoms (starting temperature 3700 to 4400 K) at 81 to 96 K/ps, with its pressure corrected to DFT's, to 45% of their starting temperature, and then to 300 K in a few ps. VASP, in r²SCAN+rVV10 without spin, then relaxed each glass's atoms and volume at 0 K. Springs kept the hot anions from pairing. So fast a quench leaves more disorder than a real glass has, and the composition may really crystallise or unmix.", "cell": "Number 2 of 6. One cell's values scatter about the glass's.", "atoms_in_the_cell": {"Al": 22, "O": 63, "Si": 10, "Ta": 4}, "structure": {"method": "A learned potential's quench, last relaxed in r²SCAN+rVV10 by our DFT code.", "cubic_cell_side_angstrom": 10.5, "positions_angstrom": {"Al": [[2.29, 2.78, 5.16], [7.32, 4.88, 10.41], [7.93, 8.15, 9.51], [0.56, 6.71, 6.56], [7.43, 9.99, 4.78], [8.21, 2.51, 9.51], [8.62, 8.76, 1.97], [4.8, 6.46, 1.28], [0.16, 3.87, 9.85], [1.15, 2.62, 2.25], [4.84, 2.88, 5.87], [1.59, 5.32, 1.63], [2.17, 6.47, 9.39], [7.66, 2.83, 5.4], [2.47, 0.21, 3.1], [9.05, 9.23, 6.97], [5.78, 9.32, 0.33], [2.23, 0.38, 6.18], [6.14, 5.73, 5.67], [0.76, 9.3, 8.54], [5.38, 6.74, 8.85], [2.56, 8.51, 0.65]], "O": [[7.34, 10.08, 6.63], [8.65, 7.39, 2.99], [1.9, 9.85, 4.72], [3.48, 1.58, 5.9], [3.72, 6.5, 8.45], [10.43, 7.01, 4.86], [7.39, 1.31, 8.55], [0.83, 0.21, 9.89], [3.13, 6.77, 0.63], [8.81, 8.89, 5.17], [10.05, 9.52, 1.35], [4.77, 5.31, 2.56], [1.1, 1.81, 6.34], [2.61, 3.93, 2.12], [10.25, 2.69, 8.59], [8.92, 1.17, 0.08], [8.48, 3.81, 4.08], [4.1, 3.9, 7.14], [6.05, 8.32, 9.32], [6.32, 4.01, 5.49], [6.17, 1.78, 6.26], [3.11, 1.39, 9.47], [9.76, 5.53, 6.96], [8.25, 6.38, 9.7], [10.04, 0.22, 7.4], [8.99, 2.57, 6.44], [6.13, 8.99, 4.23], [0.21, 4.29, 2.26], [5.71, 5.85, 10.37], [0.17, 8.33, 7.2], [7.89, 1.26, 4.5], [5.88, 0.54, 0.67], [2.17, 7.14, 5.78], [2.08, 9.09, 2.26], [7.76, 6.43, 5.38], [6.65, 3.07, 10.46], [7.78, 4.21, 8.62], [3.82, 9.49, 10.17], [5.04, 0.15, 8.04], [4.48, 6.1, 5.51], [8.19, 7.85, 7.75], [9.85, 1.91, 2.57], [4.0, 3.36, 4.3], [2.15, 1.05, 1.53], [4.88, 2.7, 1.9], [7.59, 5.12, 1.69], [7.53, 8.78, 0.63], [3.78, 7.88, 3.86], [9.43, 9.24, 9.36], [1.54, 8.15, 9.71], [4.21, 10.43, 3.15], [7.44, 2.21, 2.15], [1.52, 5.86, 7.85], [1.14, 5.29, 10.37], [1.1, 2.72, 0.31], [6.23, 6.08, 7.45], [5.14, 8.26, 1.74], [1.93, 4.43, 5.59], [2.44, 10.02, 7.79], [1.78, 1.86, 3.74], [1.54, 6.58, 2.79], [9.08, 3.79, 0.15], [8.08, 10.13, 2.9]], "Si": [[4.85, 8.97, 3.29], [6.47, 0.71, 7.44], [8.46, 1.19, 2.96], [6.11, 2.05, 1.1], [9.77, 10.36, 0.02], [3.67, 10.48, 8.84], [8.87, 7.33, 4.57], [1.87, 1.35, 10.49], [10.18, 1.86, 7.17], [4.13, 3.85, 2.76]], "Ta": [[8.82, 3.91, 2.31], [3.16, 5.43, 6.66], [1.92, 7.87, 4.05], [8.18, 5.87, 7.76]]}}, "density": {"method": "The volume that VASP's r²SCAN+rVV10 gave after the learned potential's quench.", "known_error": "It was 4% from the measured density (root mean square) in 45 oxide glasses and dense films.", "g_per_cm3": 3.74}, "thermal_conductivity": {"method": "Calculated by the harmonic theory of Allen and Feldman, in r²SCAN+rVV10 without spin, by our plane-wave PAW DFT code. That relaxed the cell's atoms again at its volume, to 0.003 eV/Å, and found its force constants by perturbation theory, at 500 eV and Γ. They were interpolated to 4×4×4 wavevectors, with the long-ranged forces of the Born charges. A mode's diffusivity sums its couplings to the others by the heat flux, and we gave that sum's delta function a Gaussian's standard deviation of 1.5 meV, which is four spacings of the lower half of the modes. The modes have Bose–Einstein statistics, and the structure is frozen at every temperature. Anharmonicity, the long free paths of sound waves, any electrons' heat and a film's interfaces are left out.", "known_error": "It usually reads low, and it failed its check on films. For about 55 bulk oxide glasses at room temperature, it gave a median 0.8 of the measured value, and 0.65 to 1.1 for eight in ten. About a quarter of those were measured as diffusivities, which we multiplied by our own heat capacities. For 19 oxide and nitride films the median was 0.8 too, but that range was 0.5 to 1.6, and it predicted the changes between one laboratory's films no better than assuming none. In–Zn and In–Ga–Zn oxides read 0.45 to 0.75, and no oxide of Hf or Zr could be checked. Other temperatures are nearly unchecked, and the cold values can be much lower still, as Si₃N₄'s was at 100 K.", "at_300_k_w_per_m_k": 1.07, "along_x_y_and_z_at_300_k_w_per_m_k": [1.1, 0.975, 1.14], "by_temperature_w_per_m_k": {"100 K": 0.423, "150 K": 0.66, "200 K": 0.84, "250 K": 0.973, "300 K": 1.07, "400 K": 1.2, "500 K": 1.27, "600 K": 1.32}}, "dielectric_response": {"method": "Perturbation theory in r²SCAN+rVV10 by our DFT code, on a shifted 2×2×2 mesh, with the ions' part from the harmonic modes at Γ. One soft mode can dominate that part in a cell.", "known_error": "These weren't themselves checked against measurements. In 356 oxide cells both constants were a median 2% above those of a method in VASP, whose static constant erred by about 25% against measured oxides. That one was 1.6 to 1.8 times too high for five of nine films with much La or Zr, and only 0.4 to 0.6 of the four highest measured constants, those of Nb₂O₅, SrTa₂O₆, LaLuO₃ and a bismuth borate.", "electronic_dielectric_constant": 2.84, "static_dielectric_constant": 7.58, "mean_born_charges_e": {"Al": 2.9, "O": -1.84, "Si": 3.27, "Ta": 4.87}}, "run_times": ["r²SCAN+rVV10 relaxation, perturbation theory with a field and Allen–Feldman sums in our DFT code (99 atoms): 401 s on 16 vCPUs (AMD EPYC)."]}